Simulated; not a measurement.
{"formula": "RbAg2Br2Cl", "space_group": "P2_1/m", "property": "Bader charges", "method": {"name": "r²SCAN+rVV10, with Bader's analysis of the density", "program": "our DFT code", "known_error": "In our tests on over 100 crystals, our DFT code's and VASP's mean charges of an element differed by 0.01 e in the median, and by about 0.3 e at most, in perchlorates, where our DFT code's match a calculation with all the electrons."}, "notes": ["Sites are numbered by element in the order of the structure's list, and are given only where an element's atoms differ by 0.05 e or more.", "A Bader charge is not an oxidation state: in a salt it's usually smaller, and in an alloy it also counts how the atoms share the space.", "Our own script averages the atoms' charges, and gives any maximum of the density on a bond between two like atoms of a non-metal or metalloid to those atoms.", "The remaining notes are on the crystal's structure and ground state.", "r²SCAN+rVV10 puts Cu's and Ag's filled d levels too high, so such a compound's gap is typically 1 to 2 eV too narrow, and can close."], "values": {"mean_charges_e": {"Rb": 0.87, "Ag": 0.44, "Br": -0.53, "Cl": -0.69}, "charges_of_unlike_sites_e": {"Br1": -0.57, "Br2": -0.49}, "mean_basin_volumes_Å3": {"Rb": 29.1, "Ag": 20.4, "Br": 35.1, "Cl": 31.8}}, "structure": {"cell": {"a": 7.54, "b": 5.822, "c": 8.255, "beta": 107.24}, "sites": [["Rb", "2e", 0.132, 0.25, 0.3291], ["Ag", "4f", 0.4042, 0.002, 0.8225], ["Br", "2e", 0.6207, 0.25, 0.4492], ["Br", "2e", 0.7275, 0.25, 0.9368], ["Cl", "2e", 0.1029, 0.25, 0.7264]], "relaxed_in": "r²SCAN+rVV10", "starting_structure": "a calculated one, made by putting other elements into a structure from the Materials Project or the Crystallography Open Database and relaxing it with the learned potential PET-OMat"}, "ground_state": {"method": "r²SCAN+rVV10", "program": "our DFT code", "energy_above_hull_meV_per_atom": 47, "magnetic_order": "none"}, "run_times": {"this_property": ["Our DFT code, r²SCAN+rVV10 single point with Bader charges (12 atoms, 120 k-points): 19 s on 16 vCPUs (Intel Xeon)."]}}